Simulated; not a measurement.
{"formula": "Cs2KRhI6", "space_group": "Fm-3m", "property": "spin–orbit splittings at the band edges", "method": {"name": "r²SCAN with spin–orbit coupling", "program": "dft", "known_error": "In our tests on 11 semiconductors with no atom heavier than tellurium, r²SCAN's split-off energies were typically 5% under the measured ones (in Carrier and Wei, arXiv:cond-mat/0403409), while its gaps are usually too narrow, and its spin splittings have had only one test against measurement (Sakano et al., arXiv:1205.3005)."}, "notes": ["The bands, and so the gap, were made self-consistent with spin–orbit coupling, with no atom moved.", "The crystal has an inversion, which with time reversal keeps every level twofold, so no band's spins are split.", "The remaining notes are on the crystal's structure and ground state.", "In our tests on compounds of Rh, Ir, Pd, Pt or Au with oxygen or a halogen, the gap in r²SCAN+rVV10 was typically 30 to 50% narrower than HSE06's, which may itself be too wide.", "With spin–orbit coupling a gap in r²SCAN+rVV10 is usually too narrow, so it needn't be nearer the real one than the gap without."], "caution": "Some of these results are doubtful; see the notes after them.", "structure": {"cell": {"a": 11.886}, "sites": [["Cs", "8c", 0.25, 0.25, 0.25], ["K", "4a", 0, 0, 0], ["Rh", "4b", 0.5, 0.5, 0.5], ["I", "24e", 0.2745, 0, 0]], "relaxed_in": "r²SCAN+rVV10", "starting_structure": "a calculated one from the Alexandria database"}, "values": {"r²SCAN_gap_without_the_coupling_eV": 1.31, "r²SCAN_gap_with_the_coupling_eV": 1.15, "valence_top_at": "Γ", "conduction_bottom_at": "X", "valence_spin_splitting_meV": 0, "valence_spin_splitting_coefficient_α_eV_Å": 0, "conduction_spin_splitting_meV": 0, "conduction_spin_splitting_coefficient_α_eV_Å": 0}, "ground_state": {"method": "r²SCAN+rVV10", "program": "dft", "energy_above_hull_meV_per_atom": 59, "magnetic_order": "none"}, "notes_on_the_results": {"notes": ["Without the coupling, the valence edge at Γ is a threefold level. With it, the second pair of levels there lies under 1 meV lower than the first, and the third 229 meV lower. The closest fit to one threefold level has a split-off energy of 229 meV. That doesn't count as a value, since without the coupling another level lies 382 meV lower, and the coupling here may be strong enough to mingle the two.", "Without the coupling, the conduction edge isn't a threefold level that lies clear of the other bands, so it gets no split-off energy."]}, "run_times": {"this_property": ["r²SCAN single point, 2 runs (10 atoms): 7 s (3×3×3 k-mesh) and 20 s (5×5×5 k-mesh) on 4 vCPUs (Intel Xeon).", "r²SCAN single point with band energies, 2 runs (10 atoms, 3×3×3 k-mesh): 18 s (bands at 12 k-points) and 25 s (bands at 22 k-points) on 4 vCPUs (Intel Xeon).", "r²SCAN+SOC single point with band energies (10 atoms, 3×3×3 k-mesh, with a search for the band edges over many further k-points): 14 s on 16 vCPUs (Intel Xeon).", "Together these used 8.4 vCPU-minutes."]}}